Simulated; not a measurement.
{"subject": "Diffusion of one Ge adatom on TiN(111), with a full layer of F in the places of the next N", "series": ["Adatoms on TiN(111), with a full layer of F in the places of the next N, in which the adatom changes"], "substrate": "The cell has Ti₄₈F₁₂N₃₆O₁₂ and one adatom, in 10.35 × 10.35 Å at 120°, and is 24.9 Å high. The slab was cut from the bulk crystal, with 7 atomic layers, of which 4 are Ti. The lowest 3 are held at the bulk's places. A held layer of O covers its back. Its lattice constants are r²SCAN+rVV10's. The full, ordered layer is an idealised ending. The clean slab was relaxed in each semilocal method, also from one random shake, which found nothing lower by over 0.02 eV.", "method": {"r²SCAN+rVV10": "Plane-wave PAW in the DFT code, with a cutoff of 570 eV (the middle of a smooth one), 3 × 3 k-points centred on Γ, Gaussian smearing of 0.15 eV extrapolated to zero, and a dipole correction. Spin is collinear, with a free moment. Each site and saddle is converged to 0.03 eV/Å on DFT's own forces, and each saddle's DFT curvature along its path is negative or nearly zero, unless a doubt says otherwise. Forces had an SCF tolerance of 1e-6 eV an atom, which is looser than the default. Each energy had the default, and the program's search for lower electronic states.", "rev-vdW-DF2": "Converged in the same way in the same cell, with a cutoff of 510 eV. Its points began at r²SCAN+rVV10's, and it had no search of its own for other sites or paths.", "RPBE": "Converged in the same way in the same cell, with a cutoff of 510 eV. Its points began at r²SCAN+rVV10's, and it had no search of its own for other sites or paths.", "search": "The learned potential PET-MAD-S v1.6.0, corrected to this case's 70 r²SCAN+rVV10 points, proposed the structures. From 6 unlike places it found 3 sites and traced 4 paths between sites. Exchange with the surface's atoms isn't covered. Every energy here is DFT's, but which sites a saddle joins, and the stability of each point in other directions, rest on that corrected potential. Two uncorrected potentials also relaxed starts on and between the surface's caps, and gave no new low site.", "left_out": "The energies have no zero-point or thermal part, and no spin–orbit coupling. The cell is neutral, and the surface has no defects but those named."}, "known_errors": ["Against 87 measured barriers on flat faces, mostly of metals, r²SCAN+rVV10's median error is 26% (0.08 eV), more often too high than too low, which misses our mark of 20%. Between cases that share an adatom or a substrate and differ by over 0.1 eV, it has the right order in 169 of 186 pairs, with a mean error of 47% of the mean difference. The measurements have errors too, and those of different laboratories sometimes differ severalfold. Only 9 of them aren't on metals (Ge(001), Si(001), TiO2(110), graphene), and there the median error is 31% (0.09 eV), or 26% in PBEsol.", "Against 26 measured adsorption energies of metal atoms, nearly all on metals, r²SCAN+rVV10's median error is 26% (0.53 eV; always guessing the measured median gives 15%), and it binds too strongly in 21. That misses our mark of 10%.", "A harder search from other starts, begun on another potential, was made for 19 random cases of this sort (4 slower ones, on the less symmetric faces above all, had not ended, and may do worse). It changed 1 of 18 barriers by over 0.03 eV (+0.12 eV), and 3 more had a value in only one of the searches. Rearranged structures are only met by chance, and it met one over 0.1 eV below the usual search's lowest in 4 of those cases. In one its lowest site was 0.1 eV (3%) lower.", "Thicker or wider slabs of this sort weren't tried with an adatom."], "meanings": "An adsorption energy is from the clean slab and the free atom, and is negative where the atom binds. A barrier for hopping is the highest saddle on the lowest route that was found from the adatom's lowest site to a copy of it, less that site's energy. A structure counts as rearranged, and not as a site, if an atom of the slab has left its place, or if the adatom lies over 2 Å below where it would touch the slab from above (by covalent radii). The capping F isn't counted in that height, so a site may lie between the caps or under them. At a site no such F has come off the slab.", "doubts": ["Some of these results are doubtful; see the notes after them."], "energies_eV": {"barrier for hopping, in the easiest direction": {"r²SCAN+rVV10": 1.023, "rev-vdW-DF2": 0.887, "RPBE": 0.675}, "adsorption energy": {"r²SCAN+rVV10": -1.176, "rev-vdW-DF2": -1.058, "RPBE": -0.402}, "adsorption energy in the rearranged structure": {"r²SCAN+rVV10": -1.578}}, "agreement_between_methods": ["The barrier for hopping spans 0.348 eV among these 3 methods, or 40% of their mean size.", "The adsorption energy spans 0.774 eV among these 3 methods, or 88% of their mean size.", "They agree on the sign of each energy that more than one of them gives."], "routes_in_r²SCAN+rVV10": {"barrier for hopping, in the easiest direction": "Routes of this height span the whole plane. On the corrected potential one of them has 4 moves, of 1.1, 1.1, 1.4 and 1.4 Å, and advances by (-2.6, 1.5) Å."}, "sites_and_saddles_in_r²SCAN+rVV10": {"lowest site": {"nearest_neighbours_A": "1 F at 1.93, 1 Ti at 2.54, 2 F at 2.87, 2 Ti at 2.93", "height_over_the_clean_slab's_outermost_atom_A": 1.11, "most_displaced_atom_of_the_slab": "F, by 1.34 Å, with its neighbours 1 Ge at 1.93, 2 Ti at 2.16 Å", "adatom's_Bader_charge_e": 0.1, "adatom's_Hirshfeld_moment_muB": 0.0, "change_in_the_work_function_eV": 0.17, "atoms_around_the_adatom_A": "Ge 0.00 0.00 0.00; F -0.92 1.60 -0.57; Ti 0.52 -0.90 -2.32; F -0.28 -2.61 -1.15; F 2.40 -1.06 -1.15; Ti -1.89 0.53 -2.18; Ti 0.49 1.91 -2.18; F -2.99 -0.99 -1.09; F 2.35 2.10 -1.09; N -1.18 -0.95 -3.44; N 1.41 0.55 -3.44; F -3.09 2.08 -1.17; F -0.26 3.72 -1.17; Ti -2.04 -2.44 -2.35; Ti 3.14 0.55 -2.35; N -1.17 2.03 -3.39"}, "saddle of the hop": {"energy_over_the_lowest_site_eV": 1.023, "nearest_neighbours_A": "1 F at 2.14, 1 F at 3.07, 1 F at 3.18, 1 Ti at 3.21, 1 F at 3.57, 1 F at 3.73, 1 Ti at 3.80", "height_over_the_clean_slab's_outermost_atom_A": 1.92, "most_displaced_atom_of_the_slab": "F, by 0.52 Å", "adatom's_Bader_charge_e": 0.22, "adatom's_Hirshfeld_moment_muB": 1.48, "cell's_moment_muB": 2.01, "change_in_the_work_function_eV": -0.06, "adatom's_rough_share_of_the_motion_along_the_path": 0.27, "atoms_around_the_adatom_A": "Ge 0.00 0.00 0.00; F -0.50 1.20 -1.70; F -0.32 -2.37 -1.93; F 2.37 -0.75 -1.98; Ti 0.50 -0.71 -3.09; F -2.94 -0.72 -1.89; F 2.26 2.28 -1.90; Ti -2.00 0.73 -3.15; Ti 0.55 2.28 -3.17"}, "rearranged structure": {"energy_over_the_lowest_site_eV": -0.402, "nearest_neighbours_A": "1 F at 1.87, 2 Ti at 2.66, 1 Ti at 2.74", "height_over_the_clean_slab's_outermost_atom_A": 0.97, "most_displaced_atom_of_the_slab": "F, by 1.88 Å, with its neighbours 1 Ge at 1.87, 1 Ti at 2.07 Å", "adatom's_Bader_charge_e": 0.01, "adatom's_Hirshfeld_moment_muB": 0.0, "change_in_the_work_function_eV": 0.4, "atoms_around_the_adatom_A": "Ge 0.00 0.00 0.00; F 0.94 -1.62 0.13; Ti -1.52 -0.32 -2.16; Ti 1.04 1.16 -2.16; Ti 0.97 -1.68 -1.94; F -2.49 1.26 -1.00; F 0.15 2.78 -1.00; F -2.52 -1.87 -0.99; F 2.88 1.25 -0.99; N -0.69 1.19 -3.27; F 0.09 -3.50 -1.03; F 2.99 -1.83 -1.03; N -0.66 -1.80 -3.25; N 1.89 -0.33 -3.25; Ti -1.59 2.75 -2.22"}}, "clean_surface": {"work_function_eV": {"r²SCAN+rVV10": 4.28, "rev-vdW-DF2": 4.67, "RPBE": 4.54}, "top_layer's_d_band_centre_from_the_Fermi_level_eV": {"r²SCAN+rVV10": {"Ti": 0.63}}}, "free_atom": {"moment_muB": {"r²SCAN+rVV10": 2.0, "rev-vdW-DF2": 2.0, "RPBE": 2.0}}, "notes_on_the_results": {"doubts": ["In RPBE a saddle lies above the free atom, so the atom may leave the surface before it makes that hop.", "The search met a structure in which the atom has gone beneath the surface, or displaced or reacted with its atoms, and which is 0.40 eV lower in r²SCAN+rVV10. So any barriers are those of a metastable adatom, and the barrier to that structure, which wasn't calculated, may be lower.", "In r²SCAN+rVV10 a path between sites that is lower than the hop leads down into a rearranged structure, on the corrected potential. It wasn't counted as a hop, so the atom may well sink or react before it hops, and no rates are given."]}, "run_times": ["r²SCAN+rVV10 relaxation of a clean slab (108 atoms): 615 s on 16 vCPUs (AMD EPYC).", "search for sites and paths on the learned potential PET-MAD-S v1.6.0 (109 atoms): 162 s on 8 vCPUs (Intel Xeon).", "r²SCAN+rVV10 single points that steer the search in the DFT code, 7 runs (109 atoms): 16 to 31 s each on one H100.", "search for sites and paths on the learned potential PET-MAD-S v1.6.0, corrected to the DFT points so far, 7 runs (109 atoms): 195 to 1,621 s each on 8 vCPUs (AMD EPYC, Intel Xeon).", "r²SCAN+rVV10 points that settle a minimum, and its search for lower states, in the DFT code, 3 runs (109 atoms): 61 to 176 s each on one H100.", "r²SCAN+rVV10 points that settle a saddle, and its search for lower states, in the DFT code, 6 runs (109 atoms): 61 to 195 s each on one H100.", "search for sites between the caps, on the learned potential PET-MAD-S v1.6.0 (109 atoms): 38 s on 16 vCPUs (Intel Xeon).", "search for sites between the caps, on the learned potential PET-OMAD-S v1.0.0 (109 atoms): 26 s on 16 vCPUs (AMD EPYC).", "r²SCAN+rVV10 single point of a clean slab, with the search for lower states, in the DFT code (108 atoms): 613 s on 16 vCPUs (AMD EPYC).", "r²SCAN+rVV10 states of a free atom in the DFT code (1 atoms): 449 s on 8 vCPUs (Intel Xeon).", "rev-vdW-DF2 relaxation of a clean slab, 2 runs (108 atoms): 41 to 285 s each on 16 vCPUs (AMD EPYC).", "rev-vdW-DF2 single point of a clean slab, with the search for lower states, in the DFT code (108 atoms): 246 s on 16 vCPUs (AMD EPYC).", "rev-vdW-DF2 states of a free atom in the DFT code (1 atoms): 90 s on 8 vCPUs (AMD EPYC).", "rev-vdW-DF2 points that settle a minimum, and its search for lower states, in the DFT code (109 atoms): 63 s on one H100.", "rev-vdW-DF2 points that settle a saddle, and its search for lower states, in the DFT code (109 atoms): 74 s on one H100.", "RPBE relaxation of a clean slab, 2 runs (108 atoms): 29 to 284 s each on 16 vCPUs (AMD EPYC).", "RPBE single point of a clean slab, with the search for lower states, in the DFT code (108 atoms): 239 s on 16 vCPUs (AMD EPYC).", "RPBE states of a free atom in the DFT code (1 atoms): 87 s on 8 vCPUs (AMD EPYC 9755).", "RPBE points that settle a minimum, and its search for lower states, in the DFT code (109 atoms): 44 s on one H100.", "RPBE points that settle a saddle, and its search for lower states, in the DFT code (109 atoms): 83 s on one H100."]}